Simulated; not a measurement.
{"formula": "TbN", "space_group": "Fm-3m", "property": "the elastic constants, and the bulk, shear and Young's moduli", "method": {"name": "small strains, starting from the crystal as relaxed in optB88-vdW", "program": "VASP 6.6.1", "run_in": "optB88-vdW", "as_run": ["VASP strained the relaxed crystal, in optB88-vdW."], "in_general": "The cell is strained slightly along each independent direction, its atoms are relaxed, and the elastic constants are read from the stresses, in the ground state's own method and magnetic order. The moduli are Hill's means for a dense polycrystal at 0 K. They say how a perfect crystal gives at first, and nothing of when it yields or breaks. Our DFT code, VASP or ABINIT gives the forces and stresses, and our own scripts fit the constants to them. Outside our DFT code they also relax the atoms, and they correct VASP's stress for its cutoff.", "caveats": ["Our PAW files hold the 4f electrons of Tb in the core, as those of a trivalent ion, so its 4f moments and levels are left out unless a method treats that shell by name."]}, "notes": ["VASP strained the relaxed crystal, in optB88-vdW."], "values": {"bulk_modulus_in_GPa": 167, "shear_modulus_in_GPa": 125, "Young's_modulus_in_GPa": 300}, "structure": {"cell": {"a": 4.934}, "sites": [["Tb", "4a", 0, 0, 0], ["N", "4b", 0.5, 0.5, 0.5]], "relaxed_in": "optB88-vdW", "starting_structure": "a measured one from the Crystallography Open Database"}, "notes_on_the_results": {"notes": ["Elastic constants in GPa (atoms relaxed under strains of about 2%): C₁₁ = 347, C₁₂ = 76.9, C₄₄ = 119.", "A polycrystal, by Hill's mean: bulk modulus 167 GPa, shear modulus 125 GPa, Young's modulus 300 GPa, Poisson's ratio 0.20."]}, "run_times": {"this_calculation": ["The learned potential PET-OMat, finite-difference Hessian to precondition DFT's relaxation, 2 runs (2 atoms): 1 s each on 4 vCPUs (Intel Xeon).", "VASP, optB88-vdW relaxation in a fixed cell for the elastic constants, 2 runs (2 atoms, 23×23×23 k-mesh, 1 step): 80 to 85 s each on 16 vCPUs (Intel Xeon).", "Together these used 44 vCPU-minutes."]}}